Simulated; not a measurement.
{"step": "CH3OH* → CH3O* + H*", "covered_by": "F*, 8 in the cell, or 7.1 a nm²", "face": "Mo(110)", "about": "Part of a network of reactions for the thermal atomic layer deposition of Mo on itself. The slab was cut from the crystal at rev-vdW-DF2's lattice (a = 3.149 Å), and is 6.7 Å thick, with its lowest 50% of atoms held. In rev-vdW-DF2's tests of this slab with Cl, CO and an adatom, a finer k-mesh than the energies' moved an energy of adsorption by up to 0.03 eV (1.5%), a wider cell (where the site was the same) by 0.02 eV (0.8%), and more held layers by 0.02 eV (0.9%), where the percentages are of those energies' mean size. ", "method": "Plane-wave PAW DFT in our DFT code. rev-vdW-DF2 made the structures and vibrations, from starts that learned potentials proposed, and r²SCAN+rVV10, optB88-vdW and RPBE are single points on those structures. optB88-vdW is close kin to rev-vdW-DF2, so their agreement shows little. RPBE has no dispersion, so it binds large fragments too weakly, to the slab and to each other. A star marks what is adsorbed. Energies are electronic, with no zero-point energy unless they say so. PET-MAD ran with D3 dispersion. The slab is Mo64, with its lowest 32 atoms held, in a cell of 1.12 nm² by 22.5 Å, with a dipole correction. Its k-mesh is 2×2 shifted for structures and 3×3 for energies, which are extrapolated from a Gaussian smearing of 0.2 eV. Each energy had a search for lower electronic states. rev-vdW-DF2's also tested for a magnet, and the other methods have spin only where it found one. In a bond or a structure the slab's atoms are marked (s) and the layer's (l), and z is from the slab's highest atom under the layer alone. Atoms count as bonded within 1.22 times the sum of their covalent radii plus 0.1 Å, and hollows of different stacking aren't told apart. Wavenumbers are with the slab held still, so by the reduced mass the stretch of a bond to one of its atoms is too low, by up to about half where that atom is much the lighter. The layer is held still too, so the stretch of a heavy atom's bond to one of its light atoms can be several times too low. The layer's copies are spectators, and whatever the equation names is added to them. Every structure has that same count, which stay whole on the slab but are arranged anew, and its energy is taken against the layer alone, as its own search arranged it, which needn't be the lowest way. What is added can squeeze the spectators into the rest of a small cell, which can cost more than on a wide face at this coverage. Only a metal atom that is added, bare or in a complex, may bond to spectators, and not if one of its ligands is their like. Any other bond to one counts as another species, and so as another step. Whether such a layer would form, or last at a process's temperature, isn't tested here. Each reactant and product is at its lowest found, in a cell of its own with the whole layer.", "the_layer_alone_in_rev-vdW-DF2": {"copies_by_their_bonds": {"F to 2 Mo": 8}}, "search": "The learned potential PET-MAD began 18 scans and 40 guesses with the bonds half made, tried tops in 64 further arrangements of the spectators, and refined the lowest. DFT tried 3 of its lowest paths, and a lower one may exist. Moves between sites, of the spectators too, are taken to be faster than the step.", "known_errors": ["Against 15 barriers of small molecules on Ru, Rh, Ir and NiAl, derived from measurements (three are those of functionals that match molecular beams, one of them RPBE), the mean absolute error was 0.41 eV (46% of the mean size) in rev-vdW-DF2, 0.50 (55%) in r²SCAN+rVV10, 0.35 (39%) in optB88-vdW and 0.16 (18%) in RPBE. On average rev-vdW-DF2 put the 7 from the gas 0.56 eV (77%) too low, the 5 splittings on the surface 0.29 eV (31%) too low and the 3 recombinations 0.28 eV (22%) too high. In rev-vdW-DF2, 29 differences between them of over 0.2 eV (0.87 on average) were 58% off, and 86% had the right sign. So rev-vdW-DF2 missed our pass mark (0.2 eV and 25%, with differences under 50% off and 85% right in sign). RPBE met it. Trends between faces are barely tested. No measured case had a halogen, a precursor or a large ligand, or was on Mo or a silicide.", "That check is of clean faces. Among spectators only two values were checked, water's binding among O on Ru and CO's barrier to burning among O on Rh (with 0.44 of a layer, against the measured 0.5), and the mean absolute error was 0.18 eV (20% of the mean size) in rev-vdW-DF2, 0.33 (37%) in r²SCAN+rVV10, 0.18 (21%) in optB88-vdW and 0.27 (30%) in RPBE. These are too few for a pass.", "A lower arrangement may exist. A fragment that is no step's reactant has seldom had such a start.", "Of 161 random states and tops on covered faces, a search twice as long from another seed found one lower by over 0.1 eV for 29 (18%), by 1.12 eV at most, and only a higher one for 25. It found one for 1 of the 2 that had none.", "In 14 random cases with no spin in the narrower cells, VASP's r²SCAN+rVV10 gave the saddles' heights over their two ends within 0.008 eV of this program's on average (1.0% of their mean size), and 0.04 eV at worst."], "outcome": "The top is a saddle that was converged on DFT's forces, with a negative curvature along its mode. DFT relaxations from its two sides gave the structures before and after it. Those could stop at 0.05 eV/Å, so either may be a shelf and no true minimum.", "top_above_the_reactants_eV": {"covered": {"rev-vdW-DF2": 0.58, "r²SCAN+rVV10": 0.62, "optB88-vdW": 0.64, "RPBE": 0.63, "range": "0.06 eV, 10% of their mean size (0.06 eV without RPBE)"}, "clean": {"rev-vdW-DF2": 0.25, "r²SCAN+rVV10": 0.25, "optB88-vdW": 0.28, "RPBE": 0.41}}, "top_above_the_free_molecule_eV": {"covered": {"rev-vdW-DF2": -0.34, "r²SCAN+rVV10": -0.49, "optB88-vdW": -0.34, "RPBE": 0.52, "range": "1.01 eV, 239% of their mean size (0.15 eV without RPBE)", "signs": "differ, but only by RPBE's"}, "clean": {"rev-vdW-DF2": -0.6, "r²SCAN+rVV10": -0.72, "optB88-vdW": -0.59, "RPBE": 0.13}}, "top_above_the_products_eV": {"covered": {"rev-vdW-DF2": 1.68, "r²SCAN+rVV10": 1.86, "optB88-vdW": 1.71, "RPBE": 1.52, "range": "0.34 eV, 20% of their mean size (0.18 eV without RPBE)"}, "clean": {"rev-vdW-DF2": 1.82, "r²SCAN+rVV10": 1.94, "optB88-vdW": 1.86, "RPBE": 1.7}}, "reaction_energy_eV": {"covered": {"rev-vdW-DF2": -1.09, "r²SCAN+rVV10": -1.23, "optB88-vdW": -1.07, "RPBE": -0.89, "range": "0.34 eV, 32% of their mean size (0.16 eV without RPBE)", "signs": "agree"}, "clean": {"rev-vdW-DF2": -1.57, "r²SCAN+rVV10": -1.69, "optB88-vdW": -1.58, "RPBE": -1.29}}, "rise_of_the_top_from_the_clean_face_eV": {"rev-vdW-DF2": 0.25, "r²SCAN+rVV10": 0.22, "optB88-vdW": 0.25, "RPBE": 0.38, "range": "0.16 eV, 58% of their mean size (0.03 eV without RPBE)", "signs": "agree"}, "rates": {"about": "By transition-state theory, at kT/h over the highest in free energy of the top and the two sides, with no tunnelling, diffusion or count of equivalent paths. Where two fragments meet, a constant is per site, and is to be multiplied by both coverages. The adsorbate's atoms vibrate harmonically on a rigid slab, with imaginary modes and those under 50 cm⁻¹ raised to that, which understates the entropy of what is loosely bound. They leave out the layer's own vibrations and the entropy of its arrangements.", "°C": [200, 300, 400], "forward": {"rev-vdW-DF2_zero_point_change_to_the_top_eV": -0.2, "rev-vdW-DF2_prefactor_over_the_top_at_300_°C_per_s": "1.5e+13", "log10_rate_constant_per_s": {"rev-vdW-DF2": [9.0, 9.8, 10.4], "r²SCAN+rVV10": [8.6, 9.5, 10.1], "optB88-vdW": [8.4, 9.3, 10.0], "RPBE": [8.6, 9.5, 10.1], "range": [0.6, 0.5, 0.4], "range_without_RPBE": [0.6, 0.5, 0.4]}}, "backward": {"rev-vdW-DF2_zero_point_change_to_the_top_eV": -0.07, "rev-vdW-DF2_prefactor_over_the_top_at_300_°C_per_s": "1.8e+13", "log10_rate_constant_per_s": {"rev-vdW-DF2": [-4.0, -0.9, 1.3], "r²SCAN+rVV10": [-5.9, -2.5, -0.1], "optB88-vdW": [-4.3, -1.2, 1.0], "RPBE": [-2.3, 0.5, 2.4], "range": [3.6, 3.0, 2.5], "range_without_RPBE": [1.9, 1.6, 1.4]}}, "from_the_gas": {"about": "Of an ideal gas that is trapped at every collision, and then either leaves or takes this step, on 15 sites a nm². It assumes a free way to where the path begins, which may be a ready hole in the layer, so the real chance may be orders of magnitude lower.", "collisions_per_site_and_s_at_10_Pa": [14000.0, 13000.0, 12000.0], "log10_chance_per_collision_if_the_way_in_is_free": {"rev-vdW-DF2": [-0.1, -0.3, -0.6], "r²SCAN+rVV10": [0.0, 0.0, -0.1], "optB88-vdW": [-0.1, -0.3, -0.6], "RPBE": [-8.4, -7.5, -6.9], "range": [8.4, 7.5, 6.8], "range_without_RPBE": [0.1, 0.3, 0.5]}}}, "in_rev-vdW-DF2": {"apart": {"CH3OH*": "O to 2 Mo", "CH3O*": "O to 3 Mo", "H*": "H to 3 Mo"}, "along_the_path": {"before": {"eV_against_the_top_on_the_structures_mesh": -0.21, "parting_O5–H6_Å": 0.99, "bonded": "O to 2 Mo"}, "top": {"eV_against_the_top_on_the_structures_mesh": 0.0, "parting_O5–H6_Å": 1.2, "bonded": "O to 2 Mo; H to 1 Mo"}, "after": {"eV_against_the_top_on_the_structures_mesh": -1.52, "parting_O5–H6_Å": 2.65, "bonded": "O to 3 Mo; H to 3 Mo"}}, "at_the_top": {"bonds_to_the_slab_Å": {"O5–Mo(s)": [2.23, 2.24], "H6–Mo(s)": [2.16]}, "own_bonds_Å": {"C1–H2": 1.1, "C1–H3": 1.1, "C1–H4": 1.09, "C1–O5": 1.46, "O5–H6": 1.2}, "bader_charge_e": -0.28, "bader_charges_e": {"C1": 0.42, "H2": 0.04, "H3": 0.06, "H4": 0.07, "O5": -1.08, "H6": 0.21}, "work_function_eV": {"the_layer_alone": 5.54, "with_it": 4.95}, "wavenumbers_cm-1": "1175i 88 115 141 228 327 337 776 919 1109 1126 1282 1412 1425 1434 2964 3052 3069", "to_the_nearest_spectators_Å": ["H4–F(l) 2.57", "O5–F(l) 2.66", "O5–F(l) 2.96"], "structure_Å": "C1 0.00 0.00 3.11; H2 0.89 -0.47 3.54; H3 -0.91 -0.30 3.65; H4 0.11 1.09 3.10; O5 -0.12 -0.47 1.73; H6 0.41 -1.52 1.45; Mo(s) 1.18 -0.20 -0.07; Mo(s) -1.56 0.03 0.10; F(l) 1.62 2.51 1.58; F(l) -2.18 1.21 1.75; F(l) -2.08 -2.69 1.59"}}, "doubts": ["The barrier to getting through the layer from the gas has no estimate here, and may be what limits this step."], "run_times": ["a search for a fragment's layers with the learned potential PET-MAD (90 atoms): 5,253 s on 16 vCPUs (AMD EPYC).", "anneals by molecular dynamics, and relaxations with a learned potential, and not DFT (72 atoms): 98 s on one shared H100.", "relaxations with a learned potential, and not DFT (72 atoms): 1 s on one shared H100.", "rev-vdW-DF2 relaxation of a slab in our DFT code, 5 runs (72 atoms): 40 to 181 s each on 16 vCPUs (AMD EPYC, Intel Xeon).", "rev-vdW-DF2 single point on a slab in our DFT code, with a search for lower electronic states, 3 runs (72 to 78 atoms): 21 to 308 s each on 16 vCPUs (AMD EPYC).", "a search for a fragment's poses with the learned potential PET-MAD (70 atoms): 112 s on 16 vCPUs (AMD EPYC).", "a search for a step's saddles with the learned potential PET-MAD, 2 runs (70 to 78 atoms): 804 to 1,148 s each on 16 vCPUs (AMD EPYC, Intel Xeon).", "a search for a fragment's poses among spectators with the learned potential PET-MAD (78 atoms): 224 s on 16 vCPUs (Intel Xeon).", "rev-vdW-DF2 search for a saddle and its ends in our DFT code, with the learned potential PET-MAD choosing the steps (78 atoms): 2,153 s on 16 vCPUs (Intel Xeon).", "r²SCAN+rVV10 single point on a slab in our DFT code, with a search for lower electronic states, 2 runs (72 to 78 atoms): 111 to 307 s each on 16 vCPUs (AMD EPYC, Intel Xeon).", "optB88-vdW single point on a slab in our DFT code, with a search for lower electronic states, 2 runs (72 to 78 atoms): 48 to 109 s each on 16 vCPUs (AMD EPYC, Intel Xeon).", "RPBE single point on a slab in our DFT code, with a search for lower electronic states, 2 runs (72 to 78 atoms): 32 to 69 s each on 16 vCPUs (AMD EPYC, Intel Xeon).", "rev-vdW-DF2 force constants of an adsorbate by finite differences in our DFT code (78 atoms): 1,074 s on 16 vCPUs (Intel Xeon)."]}